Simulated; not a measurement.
{"formula": "SrCaPtAu", "space_group": "F-43m", "property": "Mössbauer parameters", "of": {"nucleus": "197Au"}, "method": {"name": "r²SCAN", "program": "dft", "known_error": "In our tests on ten salts, and no alloy, its splittings missed the measured ones by 0.4 mm/s on average, and by as much where they were small."}, "notes": ["The parameters are for atoms at rest. They are calculated with harder PAW data than usual. Velocities are for the γ ray of 77.3 keV.", "The line was fitted to shifts from −1.47 to +2.45 mm/s, so one outside that range may be further off.", "The values leave out spin–orbit coupling."], "values": {"sites": {"Au": {"isomer_shift_mm_per_s": null, "quadrupole_splitting_mm_per_s": 0}}}, "structure": {"cell": {"a": 7.277}, "sites": [["Sr", "4a", 0, 0, 0], ["Ca", "4b", 0.5, 0.5, 0.5], ["Pt", "4c", 0.25, 0.25, 0.25], ["Au", "4d", 0.75, 0.75, 0.75]], "relaxed_in": "r²SCAN", "starting_structure": "a calculated one from the Alexandria database"}, "ground_state": {"method": "r²SCAN", "program": "dft", "energy_above_hull_meV_per_atom": 81, "magnetic_order": "none"}, "notes_on_the_results": {"notes": ["At Au the isomer shift comes out as +7.24 mm/s.", "By Löwdin's projections, Au's d orbitals hold 9.70 electrons. These counts move charge from anions to cations, so they compare only between sites with like neighbours, and to about 0.03 electron.", "The isomer shift is against a source in Pt, from the density at the nucleus by a straight line that is fitted to the measured shifts of 12 sites. It misses those by nearly a fifth of their range, so the shift isn't given as a value."]}, "run_times": {"this_property": ["r²SCAN single point with electric field gradients, 2 runs (4 atoms, 800 eV cutoff): 23 s (16×16×16 k-mesh) and 44 s (22×22×22 k-mesh) on 4 vCPUs (AMD EPYC).", "r²SCAN single point (4 atoms, 13×13×13 k-mesh): 15 s on 4 vCPUs (Intel Xeon).", "Together these used 5.5 vCPU-minutes."]}}